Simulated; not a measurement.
{"formula": "La4IrCu3", "space_group": "Pmm2", "property": "Bader charges", "method": {"name": "r²SCAN, with Bader's analysis of the density", "program": "our DFT code", "known_error": "In our tests on over 100 crystals, our DFT code's and VASP's mean charges of an element differed by 0.01 e in the median, and by about 0.3 e at most, in perchlorates, where our DFT code's match a calculation with all the electrons."}, "notes": ["Sites are numbered by element in the order of the structure's list, and are given only where an element's atoms differ by 0.05 e or more.", "A Bader charge is not an oxidation state: in a salt it's usually smaller, and in an alloy it also counts how the atoms share the space.", "Our own script averages the atoms' charges, and gives any maximum of the density on a bond between two like atoms of a non-metal or metalloid to those atoms.", "Electrons between the atoms, as in an electride, count as an atom's unless the density has a maximum there.", "The values leave out spin–orbit coupling."], "caution": "The crystal's structure or ground state is in some doubt; see the notes after the results.", "structure": {"cell": {"a": 4.043, "b": 4.555, "c": 10.79}, "sites": [["La", "1a", 0, 0, 0], ["La", "1b", 0, 0.5, 0.2885], ["La", "1c", 0.5, 0, 0.5227], ["La", "1d", 0.5, 0.5, 0.7882], ["Ir", "1a", 0, 0, 0.7311], ["Cu", "1b", 0, 0.5, 0.5825], ["Cu", "1c", 0.5, 0, 0.2084], ["Cu", "1d", 0.5, 0.5, 0.084]], "relaxed_in": "r²SCAN", "starting_structure": "a calculated one from the Alexandria database"}, "values": {"mean_charges_e": {"La": 1.22, "Ir": -1.76, "Cu": -1.04}, "charges_of_unlike_sites_e": {"La1": 1.22, "La2": 1.15, "La3": 1.21, "La4": 1.31, "Cu1": -0.93, "Cu2": -1.09, "Cu3": -1.11}, "mean_basin_volumes_Å3": {"La": 25.0, "Ir": 28.7, "Cu": 23.3}}, "ground_state": {"method": "r²SCAN", "program": "our DFT code", "energy_above_hull_meV_per_atom": 42, "magnetic_order": "ferromagnetic", "kind_of_order_is_decided_in_this_method": false}, "notes_on_the_results": {"notes": ["The remaining notes are on the crystal's structure and ground state.", "The magnetic order is undecided, since the lowest states are too close to rank with confidence. DFT often gives a metal weak moments that the real one lacks, so this one's may not be real."]}, "run_times": {"this_property": ["Our DFT code, r²SCAN single point with Bader charges (8 atoms, 432 k-points, spin-polarised): 84 s on 16 vCPUs (AMD EPYC)."]}}